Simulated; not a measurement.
{"formula": "Li3UN3", "space_group": "Pm-3m", "property": "electric field gradients and quadrupole couplings", "method": {"name": "r²SCAN", "program": "dft", "known_error": "In our tests on 74 crystals, 83 quadrupole couplings of various elements lay typically 10% from the measured ones, and within 25% four times in five, though small ones can be far off."}, "notes": ["The gradients are for atoms at rest. Vzz is the tensor's principal value of largest size. A coupling is the size of eQVzz/h, for the isotope's tabulated quadrupole moment Q (Stone, IAEA, INDC(NDS)-0833, 2021).", "Spin–orbit coupling is left out, which can move the gradients at and beside U. In our tests it moved some heavy elements' by next to nothing, and Bi's in Bi₂Se₃ by over half.", "The remaining notes are on the crystal's structure and ground state.", "In our tests against measurement, r²SCAN bound U₂N₃ too strongly, by 0.12 to 0.15 eV per atom, though it had UN's formation energy right.", "The ground state's two gaps alone don't show whether spin–orbit coupling has inverted the bands.", "With spin–orbit coupling a gap in r²SCAN is usually too narrow, unless the bands are inverted, so it needn't be nearer the real one than the gap without."], "caution": "The crystal's structure or ground state is in some doubt; see the notes after the results.", "structure": {"cell": {"a": 4.359}, "sites": [["Li", "3c", 0, 0.5, 0.5], ["U", "1a", 0, 0, 0], ["N", "3d", 0.5, 0, 0]], "relaxed_in": "r²SCAN", "starting_structure": "a calculated one from the Open Quantum Materials Database"}, "values": {"sites": {"Li": {"Vzz_1e21_V_per_m2": 0.45, "asymmetry": 0.0, "isotope": "7Li", "quadrupole_coupling_size_MHz": 0.436, "highest_NQR_line_MHz": 0.218}, "U": {"Vzz_1e21_V_per_m2": 0.0}, "N": {"Vzz_1e21_V_per_m2": -1.76, "asymmetry": 0.0, "Vzz_axis": "along ⟨100⟩ (towards a neighbouring U)", "isotope": "14N", "quadrupole_coupling_size_MHz": 0.869, "highest_NQR_line_MHz": 0.652}}}, "ground_state": {"method": "r²SCAN", "program": "dft", "energy_above_hull_meV_per_atom": 0, "magnetic_order": "none"}, "notes_on_the_results": {"notes": ["Among the atoms of N, Vzz lies along 3 different directions.", "By Löwdin's projections, N's p orbital along the axis of Vzz holds 1.32 electrons, and the two across it 1.44 each on average. These counts move charge from anions to cations, so they compare only between sites with like neighbours, and to about 0.03 electron. In our tests an imbalance of under 0.2 electron followed the gradient poorly.", "The remaining notes are on the crystal's structure and ground state.", "In r²SCAN, a gap as narrow as this crystal's is often half the real one, or less."]}, "run_times": {"this_property": ["r²SCAN single point with electric field gradients (7 atoms, 500 k-points): 6 s on 4 vCPUs (AMD EPYC).", "r²SCAN single point (7 atoms, 500 k-points): 8 s on 4 vCPUs (Intel Xeon).", "Together these used 56 vCPU-seconds."]}}